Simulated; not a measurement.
{"property": "capture of carriers at a defect's level", "host": "α-Al₂O₃", "formula": "Al2O3", "space_group": "R-3c", "defect": "Re on a site of Al", "symbol": "Re_Al", "level": "(0/-1)", "series": ["Capture at the levels of Re_Al in α-Al₂O₃", "Capture at the (0/-1) level of Re_Al in α-Al₂O₃, alone and with a neighbouring defect", "Capture at the (0/-1) level of defects on a site of Al in α-Al₂O₃", "Capture at the (0/-1) level of Re on a cation's site, in several hosts"], "method": "Every value is calculated by DFT, and not measured, in our plane-wave PAW DFT code. Each is under its method's name: the screened hybrid HSE06; DD-r²SCAN, which is r²SCAN with a share of 1/ε∞ = 0.322 of unscreened exact exchange; the middle-range hybrid HISS; or plain r²SCAN, whose gap is too narrow. The cell has 190 sites, on r²SCAN's lattice, with one mean-value k-point and smooth cutoffs centred on 510 eV (HSE06 and HISS) and 540 eV (DD-r²SCAN and r²SCAN). Each charge's start came from a search of many sites, shapes and spins in r²SCAN and HSE06. HSE06 relaxed those starts. To find two states that a downhill path joins, one charge's structure is then given the other charge and relaxed. Each method relaxed both states at those spins, and followed each along the line through the minima, with closed shells kept unpolarised. Lower electronic states were searched for at both minima's structures, and not at the other points. The points take a looser SCF tolerance than the default, which moved a test's energy by under 0.2 meV. Where the carrier leaves its orbital on the defect, the difference of the two curves is extended as a straight line. Levels have Kumagai and Oba's correction (Phys. Rev. B 89, 195205), and count from that method's own band edges. The ions beyond the cell are added, as a second vibration that a point charge displaces, to the relaxation energies, Huang–Rhys factors, light, barriers and cross-sections. Cross-sections follow Alkauskas, Yan and Van de Walle (Phys. Rev. B 90, 075202), on each method's anharmonic curves. All take HSE06's electron–phonon coupling with the bands within 26 meV of the edge, uncorrected for the cell's charge, and a point charge's Sommerfeld factor at HSE06's harmonic mean mass. That analysis is by our own code. There is no spin–orbit coupling, dispersion term, vibrational entropy or narrowing of the gap by vibrations.", "lab_check": {"result": "This kind missed most of the marks that were set before it was compared with measurements. Only its levels passed. The figures are HSE06's, mostly for Si, Ge and GaN, and no gate oxide or silicon nitride was checked.", "levels": "Passed in HSE06 and DD-r²SCAN, and missed in the other two. 55 of 57 were found, and missed by 0.13 eV on average (10% of the gap), and by up to 0.67. DD-r²SCAN's missed by 0.13, HISS's by 0.18 and r²SCAN's by 0.28. Differences within a host missed by 0.14 eV, which is 90% of their mean size, though those over 0.2 eV had the right sign in 93% of pairs. The only three in oxides (Ga₂O₃ and ZnO) were all about 0.4 eV too shallow (34 to 71% of their depth). HSE06's gaps of GaN and AlN are 8% too narrow, and the other hybrids' 5 to 16% too wide. Oxides' gaps may be further off.", "relaxation_energies": "Missed. 20 were too large by 0.17 eV on average (53% of the measured mean), as an offset and not a factor, and the other hybrids' were larger still. In GaN about 0.07 eV of that comes from how the measured ones are defined. Changes within a host were good to 28%, and those over 0.1 eV had the right sign in 96% of pairs. Ten phonon energies were 37% too low, largely as they leave out the ions beyond the cell.", "light": "Missed. All 16 energies were too low, by 0.45 eV on average (17%; DD-r²SCAN's missed by 12% and HISS's by 11%) and by up to 1.3 in ZnO, though changes over 0.2 eV within a host all had the right sign. Ten widths in GaN were within 11% on average, but their order was unreliable.", "cross_sections": "Missed badly. 30 of 44 got a value. The 16 that release under three times their relaxation energy were off by a median factor of 10, and by up to 10⁵. The other 14 were off by a median factor of about 6,000, and by up to 10¹⁰ or more, nearly all too low, as were all 7 at attractive centres.", "barriers": "Missed. The cross-sections' own had a value for only 11, which missed by 0.02 eV on average, or as much as their size. Of the 16 classical barriers on the curves, 8 were under 0.1 eV, and the rest were 0.12 to 2.3 eV. So a high barrier or a small cross-section here doesn't show that the real capture is slow."}, "known_error": "A random sample, of 69 levels of 25 defects, was repeated in HSE06 in a cell about twice as large, at one k-point. In gaps over 2 eV the levels moved by 0.3% of the gap on average, the relaxation energies by 1.5% of their mean and the barriers by 5% of theirs. In narrower gaps those were 1.3%, 7% and 27%, the last mostly in a few cases. Cross-sections typically moved under twofold, but at worst by over 10⁵ (in Ge). By the later, fuller set of those repeats, about one in nine distances between the minima, and one in seven Huang–Rhys factors, moved by 10% or more. Searching 26 crossings in all coordinates changed their barriers by about 20% of their mean, and lowered 5 by over 0.1 eV. In a small cell, VASP's HSE06 repeated 172 sums of the two relaxation energies to 0.3% of their mean in the wider gaps, and to 0.5% in the narrower. In one more it ended in another electronic state, and was 55% higher. A barrier that rests on an extended curve is rough. Searching 47 defects again, with three times the random moves, found a state that was over 0.1 eV lower at 5 of their 154 stable charges (3%), all in oxides.", "definitions": "Q is the mass-weighted distance along the straight line from the higher charge's minimum (x = 0) to the lower's (x = 1). A charge's relaxation energy is its energy at the other's structure above its own minimum. Its phonon energy is from the cell's curvature along Q about that minimum, and its Huang–Rhys factor counts the phonons in its relaxation. A barrier on the curves is the least classical energy at which the two states meet, with the carrier at its band's edge. Tunnelling or a crossing off the line can make a real activation energy far lower, and a repulsive centre's field adds to it. Marcus's is (released − λ)²/4λ, for the mean relaxation energy λ, where the two are within twofold. A capture is inverted if it releases more than the final charge's relaxation energy. Light's energies are vertical ones, between the level and that band's edge. They're given where they lie in the gap and both charges keep the carrier on the defect, and don't show that it glows. A width is at half height, for a Gaussian. It takes one vibration along the line for all those in the cell, and so is narrower than they would give wherever soft and stiff ones both take part. A cross-section is for direct capture by many phonons alone, into one final structure, and is the coefficient over √(3kT/m), with the density-of-states mass. It leaves out capture through excited or hydrogen-like states, other vibrations, Auger capture and light, so a real one can be far larger. The carrier is taken to be in its band, though many oxides trap holes by themselves. A host's atom between the sites, with an empty site beside it, has sometimes just swung aside by about 1 Å, with its bonds whole. A small v is a vacancy.", "notes_with_values_in_HSE06_unless_they_name_another_method": ["Some of these results are doubtful; see the notes after them."], "band_gap_eV": {"HSE06": 8.11, "DD-r²SCAN": 10.15, "HISS": 9.45, "r²SCAN": 7.15}, "level_above_valence_band_eV": {"HSE06": 6.04, "DD-r²SCAN": 7.17, "HISS": 6.76, "r²SCAN": 5.29}, "distance_between_the_minima_u½Å": {"HSE06": 1.31, "DD-r²SCAN": 1.35, "HISS": 1.22, "r²SCAN": 1.49}, "longest_move_of_an_atom_Å": {"HSE06": 0.1, "DD-r²SCAN": 0.11, "HISS": 0.09, "r²SCAN": 0.12}, "part_of_each_relaxation_energy_from_ions_beyond_the_cell_eV": 0.39, "states": [{"charge": 0, "net_spin_μB": 2, "structure_in_HSE06": "One Re lies on a 6-fold site of Al, with 6 O at 2.00 to 2.07 Å.", "relaxation_energy_eV": {"HSE06": 1.16, "DD-r²SCAN": 1.25, "HISS": 1.19, "r²SCAN": 1.14}, "phonon_energy_meV": {"HSE06": 62, "DD-r²SCAN": 63, "HISS": 68, "r²SCAN": 56}, "Huang_Rhys_factor": {"HSE06": 16.0, "DD-r²SCAN": 17.0, "HISS": 15.0, "r²SCAN": 17.0}}, {"charge": -1, "net_spin_μB": 1, "structure_in_HSE06": "One Re lies on a 6-fold site of Al, with 6 O at 2.07 to 2.13 Å and 1 Al at 2.59 Å.", "relaxation_energy_eV": {"HSE06": 1.08, "DD-r²SCAN": 1.13, "HISS": 1.13, "r²SCAN": 1.14}, "phonon_energy_meV": {"HSE06": 59, "DD-r²SCAN": 60, "HISS": 65, "r²SCAN": 54}, "Huang_Rhys_factor": {"HSE06": 15.0, "DD-r²SCAN": 16.0, "HISS": 15.0, "r²SCAN": 18.0}}], "electron_capture": {"reaction": "Re_Al(0) + e⁻ → Re_Al(-1)", "centre": "neutral", "energy_released_eV": {"HSE06": 2.07, "DD-r²SCAN": 2.98, "HISS": 2.69, "r²SCAN": 1.86}, "barrier_rests_on_an_extended_curve_in": "r²SCAN", "Marcus's_barrier_eV": {"HSE06": 0.2, "DD-r²SCAN": 0.67, "HISS": 0.5, "r²SCAN": 0.11}, "emitted_light_eV": {"HSE06": 1.0, "DD-r²SCAN": 1.84, "HISS": 1.56, "r²SCAN": 0.72}, "its_width_at_0_K_eV": {"HSE06": 0.66, "DD-r²SCAN": 0.67, "HISS": 0.7}, "absorbed_light_that_frees_the_carrier_eV": {"HSE06": 3.24, "DD-r²SCAN": 4.22, "HISS": 3.88, "r²SCAN": 3.0}, "doubts_on_the_cross_section": "The coupling along the line is very weak, as it is where symmetry forbids it, so other vibrations, or a band just past the edge, may carry the capture.", "direct_multiphonon_cross_section_at_300_K_cm²": {"HSE06": 1e-20, "DD-r²SCAN": 5e-24, "HISS": 1.4e-22, "r²SCAN": 5.8e-20}, "its_range_among_the_hybrids_in_decades": 3.3, "in_HSE06": {"coupling_eV_per_u½Å": 0.0023, "coupling_taken_at": "Re_Al(0)", "Sommerfeld_factor_at_300_K": 1.0, "coefficient_at_300_K_cm³_per_s": 1.9e-13, "cross_section_cm²": {"150 K": 9.8e-21, "450 K": 1.5e-20}, "its_activation_energy_near_300_K_eV": 0.02}}, "hole_capture": {"reaction": "Re_Al(-1) + h⁺ → Re_Al(0)", "centre": "attractive", "energy_released_eV": {"HSE06": 6.04, "DD-r²SCAN": 7.17, "HISS": 6.76, "r²SCAN": 5.29}, "barrier_rests_on_an_extended_curve_in": "HSE06, DD-r²SCAN, HISS and r²SCAN", "barrier_on_the_curves_eV": {"HSE06": "over 2.5", "DD-r²SCAN": "over 2.5", "HISS": "over 2.5", "r²SCAN": "over 2.5"}, "Marcus's_barrier_eV": {"HSE06": "over 2.5", "DD-r²SCAN": "over 2.5", "HISS": "over 2.5", "r²SCAN": "over 2.5"}, "emitted_light_eV": {"HSE06": 4.88, "DD-r²SCAN": 5.93, "HISS": 5.57, "r²SCAN": 4.15}, "its_width_at_0_K_eV": {"HSE06": 0.71, "DD-r²SCAN": 0.73, "HISS": 0.73}, "absorbed_light_that_frees_the_carrier_eV": {"HSE06": 7.12, "DD-r²SCAN": 8.31, "HISS": 7.89, "r²SCAN": 6.43}, "doubts_on_the_cross_section": "In HSE06 the capture releases over three times its relaxation energy, where one vibration gives far too little, and other routes usually take over. The coupling along the line is very weak, as it is where symmetry forbids it, so other vibrations, or a band just past the edge, may carry the capture. An attractive centre often captures much faster through its hydrogen-like states.", "direct_multiphonon_cross_section_at_300_K_cm²": {"HSE06": "under 1e-24", "DD-r²SCAN": "under 1e-24", "HISS": "under 1e-24", "r²SCAN": "under 1e-24"}, "in_HSE06": {"coupling_eV_per_u½Å": 0.0024, "coupling_taken_at": "Re_Al(0)", "Sommerfeld_factor_at_300_K": 15.0}}, "agreement_between_methods": {"the_level_lies": {"in the gap's upper half": "HSE06, DD-r²SCAN, HISS and r²SCAN"}, "the_lower_barrier_on_the_curves_is": {"the electron's": "HSE06, DD-r²SCAN, HISS and r²SCAN"}, "the_electron's_capture_is": {"inverted": "HSE06, DD-r²SCAN, HISS and r²SCAN"}, "the_hole's_capture_is": {"inverted": "HSE06, DD-r²SCAN, HISS and r²SCAN"}, "range_of_λ_among_the_hybrids_as_percent_of_its_mean": 6}, "atoms_in_HSE06": {"orbital_that_takes_the_carrier": "By Löwdin's projections at x = 0.5 and one k-point, which can make like atoms differ, it has 85% on Re1 (mostly d), and 0% on the half of the atoms that is furthest from the defect.", "bonds_and_near_distances_that_change_most_Å_from_0_to_-1": ["O1–Re1 2.001 → 2.084", "O4–Re1 2.054 → 2.124", "O5–Re1 2.062 → 2.128", "Al2–O7 1.971 → 2.030", "O8–Al3 1.953 → 2.012", "Al1–O5 2.021 → 1.966"], "columns": "atom | place at x = 0, in Å from the defect's middle | move to x = 1, in Å | moments at x = 0 and 1, in μB | Bader charges likewise", "nearest_atoms": ["Re1 | 0.00 0.00 0.00 | -0.03 0.01 -0.04 | 1.54 0.78 | 1.79 1.22", "O1 | 1.77 -0.13 0.93 | 0.03 -0.02 0.00 | 0.09 0.04 | -1.59 -1.63", "O2 | -1.53 -0.04 -1.35 | -0.06 -0.01 -0.07 | 0.07 0.04 | -1.59 -1.63", "O3 | -0.82 1.61 0.94 | -0.01 0.02 0.02 | 0.05 0.04 | -1.60 -1.64", "O4 | -1.02 -1.52 0.93 | -0.03 -0.04 0.04 | 0.04 0.00 | -1.60 -1.65", "O5 | 0.73 1.34 -1.39 | 0.04 0.04 -0.07 | 0.04 0.00 | -1.60 -1.64", "O6 | 0.78 -1.34 -1.38 | 0.02 -0.02 -0.02 | 0.03 0.03 | -1.60 -1.63", "Al1 | 0.00 -0.02 -2.69 | 0.00 0.03 0.06 | 0.01 0.01 | 2.59 2.59", "Al2 | -0.02 2.76 -0.44 | 0.01 -0.07 0.00 | 0.01 0.01 | 2.59 2.59", "Al3 | -2.43 -1.42 -0.43 | 0.06 0.04 0.01 | 0.01 0.01 | 2.59 2.59", "O7 | -0.74 4.04 0.88 | 0.00 0.01 0.01 | 0.00 0.00 | -1.72 -1.72", "O8 | -3.16 -2.68 0.87 | -0.02 -0.01 0.01 | 0.00 0.00 | -1.72 -1.72"]}, "curves_in_HSE06": {"columns": "x | Q in u½Å | the cell's energy in eV above its own minimum, of Re_Al(0) | of Re_Al(-1). Brackets mark a point that the curve leaves out, as one charge's electrons are changing their state there or before it, and a dash one that wasn't obtained.", "points": ["-1.79 | -2.35 | 2.603 | (5.105)", "-1.32 | -1.73 | 1.403 | 3.737", "-0.87 | -1.14 | 0.603 | 2.405", "-0.42 | -0.56 | 0.142 | 1.385", "0.00 | 0.00 | 0.000 | 0.683", "0.25 | 0.33 | 0.049 | 0.388", "0.50 | 0.66 | 0.194 | 0.176", "0.75 | 0.98 | 0.434 | 0.045", "1.00 | 1.31 | 0.768 | 0.000", "1.44 | 1.89 | (1.540) | 0.143", "1.91 | 2.50 | – | 0.601", "2.38 | 3.12 | – | 1.401", "2.88 | 3.78 | – | 2.600"]}, "host_crystal": {"primitive_cell_Å": ["-4.7596 0.0000 0.0000", "2.3798 -4.1219 0.0000", "-2.3798 1.3740 4.3321"], "supercell_matrix": [[-2, -3, -1], [0, 2, -1], [3, 0, -1]], "nearest_image_Å": 12.7, "means_over_directions_in_r²SCAN": {"optical_permittivity": 3.1, "static_permittivity": 10.1, "mean_longitudinal_optical_phonon_meV": 108}, "masses_of_one_band_and_valley_in_HSE06": {"electron": {"density_of_states": 0.38, "harmonic_mean": 0.38}, "hole": {"density_of_states": 2.1, "harmonic_mean": 0.9}}}, "notes_on_the_results": {"notes_with_values_in_HSE06_unless_they_name_another_method": ["At the other charge's structure Re_Al(-1) has a lower electronic state than the one whose values are given: by 0.06 eV in r²SCAN (net spin 1 μB).", "In r²SCAN the carrier changes its orbital on the defect between the minima. The curves keep to one orbital, so barriers beyond that change are less sure."]}, "run_times": ["HSE06 relaxation and search for lower electronic states in our DFT code, 3 runs (190 atoms): 53 to 76 s each on one H100.", "HSE06 in our DFT code: both charges' relaxations, the points of both curves, and the searches for lower electronic states (190 atoms): 357 s on one H100.", "HSE06 relaxation of the perfect supercell, and band edges in the primitive cell, in our DFT code (190 atoms): 22 s on one H200.", "HSE06 electron–phonon couplings with the band edges in our DFT code (190 atoms): 104 s on one H100.", "DD-r²SCAN in our DFT code: both charges' relaxations, the points of both curves, and the searches for lower electronic states (190 atoms): 595 s on one H100.", "DD-r²SCAN relaxation of the perfect supercell, and band edges in the primitive cell, in our DFT code (190 atoms): 14 s on one H200.", "HISS in our DFT code: both charges' relaxations, the points of both curves, and the searches for lower electronic states (190 atoms): 467 s on one H100.", "HISS relaxation of the perfect supercell, and band edges in the primitive cell, in our DFT code (190 atoms): 28 s on one H200.", "r²SCAN in our DFT code: both charges' relaxations, the points of both curves, and the searches for lower electronic states (190 atoms): 1,485 s on 32 vCPUs (AMD EPYC 9755).", "r²SCAN relaxation of the perfect supercell, and band edges in the primitive cell, in our DFT code (190 atoms): 12 s on 32 vCPUs (AMD EPYC)."]}